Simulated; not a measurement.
{"material": "amorphous Si₉₀Y₁₀ oxide", "nominal_atomic_percent": {"O": 66.1, "Si": 30.51, "Y": 3.39}, "how_its_cells_were_made": "The learned potential PET-MAD-S 1.6 cooled 6 melts of about 100 atoms (starting temperature 3900 to 4500 K) at 85 to 99 K/ps, with its pressure corrected to DFT's, to 45% of their starting temperature, and then to 300 K in a few ps. VASP, in r²SCAN+rVV10 without spin, then relaxed each glass's atoms and volume at 0 K. Springs kept the hot anions from pairing. So fast a quench leaves more disorder than a real glass has, and the composition may really crystallise or unmix.", "cell": "Number 1 of 6. One cell's values scatter about the glass's.", "atoms_in_the_cell": {"O": 66, "Si": 30, "Y": 4}, "structure": {"method": "A learned potential's quench, last relaxed in r²SCAN+rVV10 by our DFT code.", "cubic_cell_side_angstrom": 11.313, "positions_angstrom": {"O": [[10.1, 2.05, 1.65], [7.79, 9.25, 4.87], [8.14, 8.8, 0.13], [6.64, 0.31, 4.91], [6.86, 4.47, 0.33], [1.42, 2.64, 1.45], [5.26, 6.08, 1.34], [5.17, 1.26, 9.41], [4.99, 2.41, 4.2], [1.55, 6.71, 4.25], [9.87, 1.44, 8.96], [3.5, 10.72, 9.72], [8.41, 1.03, 6.82], [3.38, 0.79, 7.32], [4.97, 11.3, 0.56], [11.28, 3.31, 10.31], [1.18, 1.77, 8.62], [0.61, 9.03, 6.49], [3.11, 7.12, 0.79], [5.02, 7.92, 8.05], [9.7, 5.54, 7.74], [3.25, 7.95, 5.99], [0.56, 5.13, 0.97], [5.6, 4.66, 5.35], [5.31, 8.45, 10.56], [6.34, 4.11, 2.87], [3.94, 2.3, 2.01], [7.77, 6.17, 2.28], [8.73, 9.78, 2.51], [1.76, 9.31, 4.21], [0.31, 2.16, 3.77], [2.83, 8.22, 9.49], [2.72, 4.01, 3.67], [1.02, 9.99, 8.94], [7.95, 10.71, 8.88], [5.74, 9.95, 3.23], [8.3, 2.37, 11.09], [1.57, 2.49, 6.15], [10.39, 9.83, 4.49], [4.34, 6.08, 10.03], [10.52, 8.14, 8.49], [1.82, 9.91, 0.13], [5.38, 9.64, 5.99], [7.91, 5.78, 4.86], [10.18, 10.58, 7.58], [7.52, 1.57, 2.19], [0.81, 0.12, 5.45], [8.45, 6.79, 9.29], [11.14, 5.99, 9.91], [6.98, 5.67, 7.32], [7.4, 2.75, 5.05], [0.23, 0.66, 10.81], [9.4, 4.77, 0.02], [10.01, 5.01, 3.4], [5.8, 7.22, 5.63], [9.46, 7.54, 3.72], [2.74, 1.32, 4.09], [10.64, 9.62, 0.6], [0.65, 0.17, 1.98], [8.77, 0.03, 0.47], [7.87, 4.14, 9.23], [5.89, 1.83, 6.98], [3.83, 7.94, 3.44], [3.33, 4.32, 0.45], [3.58, 3.02, 8.01], [3.14, 1.74, 10.95]], "Si": [[0.49, 10.74, 0.53], [8.13, 3.93, 10.82], [6.6, 5.86, 5.77], [4.62, 1.71, 7.94], [4.34, 7.64, 9.54], [9.05, 9.83, 0.93], [0.57, 9.87, 5.11], [8.17, 5.42, 8.33], [9.1, 9.09, 3.91], [4.24, 0.57, 10.56], [4.77, 8.18, 6.42], [7.11, 1.45, 5.99], [2.31, 2.05, 7.53], [11.26, 9.45, 7.88], [3.49, 2.66, 3.57], [6.17, 3.54, 4.36], [2.59, 7.89, 4.44], [3.9, 5.84, 0.3], [2.91, 2.8, 0.81], [11.0, 4.77, 11.03], [6.6, 5.22, 1.72], [11.27, 1.81, 9.68], [2.29, 9.69, 9.89], [6.36, 10.01, 4.74], [8.66, 1.51, 1.09], [8.85, 6.05, 3.54], [10.13, 6.65, 8.89], [0.27, 1.74, 2.18], [1.33, 1.51, 4.88], [9.05, 0.29, 8.14]], "Y": [[0.84, 5.1, 3.1], [4.62, 8.44, 1.63], [7.27, 8.84, 9.59], [5.67, 0.73, 2.5]]}}, "density": {"method": "The volume that VASP's r²SCAN+rVV10 gave after the learned potential's quench.", "known_error": "It was 4% from the measured density (root mean square) in 45 oxide glasses and dense films.", "g_per_cm3": 2.59}, "thermal_conductivity": {"method": "Calculated by the harmonic theory of Allen and Feldman, in r²SCAN+rVV10 without spin, by our plane-wave PAW DFT code. That relaxed the cell's atoms again at its volume, to 0.003 eV/Å, and found its force constants by perturbation theory, at 500 eV and Γ. They were interpolated to 4×4×4 wavevectors, with the long-ranged forces of the Born charges. A mode's diffusivity sums its couplings to the others by the heat flux, and we gave that sum's delta function a Gaussian's standard deviation of 1.4 meV, which is four spacings of the lower half of the modes. The modes have Bose–Einstein statistics, and the structure is frozen at every temperature. Anharmonicity, the long free paths of sound waves, any electrons' heat and a film's interfaces are left out.", "known_error": "It usually reads low, and it failed its check on films. For about 55 bulk oxide glasses at room temperature, it gave a median 0.8 of the measured value, and 0.65 to 1.1 for eight in ten. About a quarter of those were measured as diffusivities, which we multiplied by our own heat capacities. For 19 oxide and nitride films the median was 0.8 too, but that range was 0.5 to 1.6, and it predicted the changes between one laboratory's films no better than assuming none. In–Zn and In–Ga–Zn oxides read 0.45 to 0.75, and no oxide of Hf or Zr could be checked. Other temperatures are nearly unchecked, and the cold values can be much lower still, as Si₃N₄'s was at 100 K.", "cautions": ["Some of these results are doubtful; see the notes after them."], "at_300_k_w_per_m_k": 0.876, "along_x_y_and_z_at_300_k_w_per_m_k": [0.904, 0.805, 0.918], "by_temperature_w_per_m_k": {"100 K": 0.452, "150 K": 0.618, "200 K": 0.732, "250 K": 0.814, "300 K": 0.876, "400 K": 0.96, "500 K": 1.01, "600 K": 1.05}, "notes_on_the_results": {"cautions": ["In this cell, some interpolated modes away from Γ are imaginary, and are left out."]}}, "dielectric_response": {"method": "Perturbation theory in r²SCAN+rVV10 by our DFT code, on a shifted 2×2×2 mesh, with the ions' part from the harmonic modes at Γ. One soft mode can dominate that part in a cell.", "known_error": "These weren't themselves checked against measurements. In 356 oxide cells both constants were a median 2% above those of a method in VASP, whose static constant erred by about 25% against measured oxides. That one was 1.6 to 1.8 times too high for five of nine films with much La or Zr, and only 0.4 to 0.6 of the four highest measured constants, those of Nb₂O₅, SrTa₂O₆, LaLuO₃ and a bismuth borate.", "electronic_dielectric_constant": 2.34, "static_dielectric_constant": 5.2, "mean_born_charges_e": {"O": -1.67, "Si": 3.22, "Y": 3.45}}, "run_times": ["r²SCAN+rVV10 relaxation, perturbation theory with a field and Allen–Feldman sums in our DFT code (100 atoms): 468 s on 16 vCPUs (AMD EPYC)."]}